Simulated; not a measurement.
{"formula": "LiCrCl4", "space_group": "Imma", "property": "lattice thermal conductivity", "of": {"temperature_K": 300}, "method": {"name": "the phonons' Boltzmann equation with three-phonon, four-phonon and isotope scattering but none by spins, and wave-like tunnelling between branches, on forces from r²SCAN+U", "program": "The DFT code, phono3py 4.13 and FourPhonon 1.3, with our own scripts for the force constants", "known_error": "In our test of r²SCAN near 300 K on 7 crystals with such strongly damped phonons, it was typically a factor of 1.4 from the measured value, and mostly too low. None of those was a metal or a magnet, or held hydrogen."}, "notes": ["The crystal is taken as perfectly ordered, and any mixing of its elements on one kind of site, as in a solid solution, would usually lower the conductivity, and greatly if their masses differ widely.", "The conductivity is a mean over directions, for the perfect lattice as it is at 0 K, whether or not that survives to this temperature.", "The force constants were fitted to the forces in 58 randomly displaced supercells, with Born charges found by perturbation theory with PBEsol+U, on the crystal as relaxed in that, with a U of 2.8 eV on Cr.", "The forces are those of the antiferromagnetic state that was calculated, at 0 K. Heat that the spins carry is left out, and so is their scattering of phonons. That scattering would lower the lattice's part, above all where the spins are disordered. In our test at 300 K, MnF₂, MnO and MnTe, and NiO and Fe₂O₃ with a U, came out at 0.7 to 1.4 times their measured conductivities, but Cr₂O₃ at 3.4 times.", "The strongest bonds set the cubic forces' share, which says little of a loosely held atom.", "The carriers' medians are weighted by the heat that each mode carries, and that of the free path needn't be the product of the other two. These medians follow whichever modes still carry the heat, so more scattering can raise them.", "The carriers' speed along a direction is only its part that way, and the figures that name no direction are of the mean.", "Branches are counted from the lowest at each wavevector.", "The phonons' mesh has 810 wavevectors, and a listed mode's share of the heat is that of all its equivalent wavevectors together. The modes nearest Γ also stand for the longer waves that the mesh misses, so their shares, and those of the lowest frequencies, depend on the mesh.", "Tunnelling between branches is in the conductivity, and is left out of the shares of the heat and of the medians.", "An element's sites are numbered in the order in which the structure lists them.", "The heat capacity and the diffusivity too are the vibrations' alone.", "Wavevectors q are in the reciprocal axes of the conventional cell.", "The remaining notes are on the crystal's structure and ground state.", "In our tests on five chlorides and bromides, the gap in r²SCAN with a U was up to 1.5 eV too narrow.", "r²SCAN+U can choose the wrong magnetic order, or give one to a crystal that really has none."], "caution": "Some of these results are doubtful; see the notes after them.", "structure": {"cell": {"a": 6.999, "b": 7.249, "c": 10.207}, "sites": [["Li", "4a", 0, 0, 0], ["Cr", "4c", 0.25, 0.25, 0.25], ["Cl", "8h", 0, 0.025, 0.253], ["Cl", "8i", 0.2438, 0.25, 0.022]], "relaxed_in": "r²SCAN+U (U = 1 eV on Cr)", "starting_structure": "a calculated one from the Alexandria database"}, "values": {"conductivity_W_per_m_K": 2.6, "conductivity_by_axis_W_per_m_K": {"a": 5.2, "b": 1.3, "c": 1.3}, "isotopically_pure_conductivity_W_per_m_K": 2.6, "conductivity_in_100_nm_grains_W_per_m_K": 2.1, "conductivity_by_axis_within_one_100_nm_grain_W_per_m_K": {"a": 4.3, "b": 1.0, "c": 1.1}, "frequency_below_which_heat_is_carried_in_100_nm_grains_cm-1": {"50%": 62, "90%": 171}, "percent_of_heat_by_the_lowest_three_branches_in_100_nm_grains": 61, "lattice_thermal_diffusivity_mm2_per_s": 1.5, "isochoric_heat_capacity_MJ_per_m3_K": 1.74, "heat_carriers": {"median_free_path_nm": 14, "median_speed_km_per_s": 2.4, "median_lifetime_ps": 5.1, "percent_of_heat_capacity_that_carries_half_the_heat": 2.3}, "heat_carriers_along_the_best_direction": {"median_speed_km_per_s": 2.5, "median_lifetime_ps": 4.5, "percent_of_heat_capacity_that_carries_half_the_heat": 1.7}, "heat_carriers_along_the_worst_direction": {"median_speed_km_per_s": 1.6, "median_lifetime_ps": 7.7, "percent_of_heat_capacity_that_carries_half_the_heat": 0.62}, "frequency_below_which_heat_is_carried_cm-1": {"50%": 57, "90%": 161}, "percent_of_heat_by_frequency_cm-1": {"0 to 20": 7, "20 to 40": 25, "40 to 60": 21, "60 to 80": 14, "80 to 100": 7, "100 to 120": 8, "120 to 140": 4, "140 to 160": 3, "160 to 180": 3, "180 to 200": 2, "over 200": 4}, "percent_of_heat_by_branch": {"1": 15, "2": 21, "3": 32, "4": 4, "5": 3, "6": 9, "7 to 36": 17}, "modes_that_carry_the_most_heat": [{"branch": 3, "at": "q = (1/9, 0, 0)", "equivalent_wavevectors": 2, "frequency_cm-1": 29, "speed_km_per_s": 5.4, "lifetime_ps": 55, "percent_of_heat": 4.5}, {"branch": 3, "at": "q = (1/9, 1/9, 0)", "equivalent_wavevectors": 4, "frequency_cm-1": 31, "speed_km_per_s": 5.1, "lifetime_ps": 21, "percent_of_heat": 2.7}, {"branch": 3, "at": "q = (1/9, 1/9, 1/5)", "equivalent_wavevectors": 8, "frequency_cm-1": 37, "speed_km_per_s": 4.3, "lifetime_ps": 11, "percent_of_heat": 2.0}, {"branch": 3, "at": "q = (1/9, 0, 1/5)", "equivalent_wavevectors": 4, "frequency_cm-1": 36, "speed_km_per_s": 4.7, "lifetime_ps": 14, "percent_of_heat": 1.8}, {"branch": 3, "at": "q = (0, 1/9, 0)", "equivalent_wavevectors": 2, "frequency_cm-1": 16, "speed_km_per_s": 3.1, "lifetime_ps": 54, "percent_of_heat": 1.4}, {"branch": 3, "at": "q = (2/9, 1/9, 1/5)", "equivalent_wavevectors": 8, "frequency_cm-1": 61, "speed_km_per_s": 4.7, "lifetime_ps": 7.7, "percent_of_heat": 1.3}, {"branch": 2, "at": "q = (1/9, 1/9, 1/5)", "equivalent_wavevectors": 8, "frequency_cm-1": 26, "speed_km_per_s": 2.6, "lifetime_ps": 20, "percent_of_heat": 1.3}, {"branch": 2, "at": "q = (1/9, 2/9, 1/5)", "equivalent_wavevectors": 8, "frequency_cm-1": 34, "speed_km_per_s": 3.0, "lifetime_ps": 14, "percent_of_heat": 1.0}], "heat_capacity_weighted_anharmonic_linewidth_percent_of_frequency": 4.4, "cubic_forces_at_classical_thermal_displacements_percent_of_harmonic": 19, "four_phonon_percent_of_heat_carrying_phonons_scattering": 11, "tunnelling_percent_of_conductivity": 9}, "ground_state": {"method": "r²SCAN+U", "program": "dft", "energy_above_hull_meV_per_atom": 28, "magnetic_order": "antiferromagnetic"}, "notes_on_the_results": {"notes": ["The conductivity would be 12% higher without four-phonon scattering, and 1% lower in the relaxation-time approximation.", "Our own correction for the longest sound waves, which phono3py's mesh samples poorly, gives 7% of the conductivity.", "The grains' walls are taken to scatter every phonon. The conductivity in grains includes 0.23 W/(m K) of tunnelling, which was calculated again with the walls' scattering added to the modes' widths. The values by axis within one grain include tunnelling.", "Tunnelling isn't calculated again for the mean values without four-phonon scattering and with one isotope of each element, but is held at 0.22 W/(m K).", "By the fitted force constants, the lowest optical mode at Γ is 110 cm⁻¹, with 72% of its kinetic energy on Cl (48% on Cl2 and 24% on Cl1) and 21% on Cr; and the lowest mode of the waves that double the cell, at q = (0, 1/2, 1/2), is 36 cm⁻¹, with 69% of its kinetic energy on Cl (37% on Cl1 and 32% on Cl2) and 29% on Cr. Under 40 cm⁻¹ the fit can be off by tens of cm⁻¹, and can hide a weak instability. A mode can be low because its atoms are heavy, so these shares needn't show which atom is held most loosely.", "At 300 K its phonons are strongly damped. Heat then also shifts their frequencies, which is left out, and can change the value by a third or more.", "A separate calculation of its harmonic spectrum, by frozen waves, found no imaginary mode at its own wavevectors."]}, "run_times": {"this_property": ["Drawing of randomly displaced supercells: 2 s on 4 vCPUs (AMD EPYC).", "r²SCAN+U single point, 62 runs (spin-polarised): from 14 s (72 atoms, 4 k-points) to 2.1 min (120 atoms, 4 k-points) on 16 vCPUs, summing to 56 min.", "PBEsol+U single point (24 atoms, 24 k-points, spin-polarised): 33 s on 4 vCPUs (Intel Xeon).", "PBEsol+U single point (24 atoms, 90 k-points, spin-polarised): 12 s on 16 vCPUs (AMD EPYC).", "PBEsol+U relaxation (24 atoms, 24 k-points, spin-polarised, 5 steps): 10 s on 16 vCPUs (AMD EPYC).", "PBEsol+U single point with band energies, 2 runs (24 atoms, 90 k-points, spin-polarised): 15 s (bands at 44 k-points) and 61 s (bands at 26 k-points) on 16 vCPUs.", "PBEsol+U DFPT permittivity and Born charges with their ground state (24 atoms, 36 k-points, further k-points of its own for the field's response, spin-polarised): 31 s on 16 vCPUs (AMD EPYC).", "phono3py and FourPhonon, phonon Boltzmann transport with three-phonon scattering and randomly sampled four-phonon processes, after a fit of force constants to given forces (12 atoms, 810 three-phonon q-points): 6.0 min on 16 vCPUs (Intel Xeon).", "Together these used 17 vCPU-hours."]}}